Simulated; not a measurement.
{"formula": "TaRuSb", "space_group": "F-43m", "property": "point defect", "of": {"defect": "N on Sb's site"}, "method": {"name": "HSE06 supercell at one k-point, with the atoms held where r²SCAN left them after a search in PBEsol, and corrected for its size", "program": "VASP 6.6.1, with our DFT code for the band gap and the permittivities, and pydefect 0.10.1 for the correction", "known_error": "This sort of defect wasn't checked systematically, but donors' levels deeper than 0.1 eV were 0.3 eV from measured ones on average, and anion vacancies' 0.5 eV."}, "notes": ["An electron that might trap itself beside it wasn't sought. Only the nearest neighbours are listed, so longer bonds may be left out."], "caution": "Some of these results are doubtful; see the notes after them.", "values": {"host_band_gap_eV": 1.29, "stable_charges": null, "transition_levels": [{"charges": "+4/+1", "above_valence_band_eV": 0.15, "below_conduction_band_eV": 1.14}, {"charges": "+1/-1", "above_valence_band_eV": null, "below_conduction_band_eV": null}, {"charges": "-1/-2", "above_valence_band_eV": 0.83, "below_conduction_band_eV": 0.46}, {"charges": "-2/-3", "above_valence_band_eV": 1.0, "below_conduction_band_eV": 0.29}, {"charges": "-3/-4", "above_valence_band_eV": 1.14, "below_conduction_band_eV": 0.16}]}, "structure": {"cell": {"a": 6.153}, "sites": [["Ta", "4a", 0, 0, 0], ["Ru", "4c", 0.25, 0.25, 0.25], ["Sb", "4b", 0.5, 0.5, 0.5]], "relaxed_in": "r²SCAN", "starting_structure": "a calculated one from the Materials Project"}, "ground_state": {"method": "r²SCAN", "program": "our DFT code", "energy_above_hull_meV_per_atom": 0, "magnetic_order": "none"}, "notes_on_the_results": {"notes": ["Charges from +4 to −4 were calculated, in a supercell of 48 atoms whose images lie 10.7 Å apart. There, at one mean-value k-point, away from Γ, VASP relaxed 34 defect structures with PBEsol, and then, with r²SCAN, the best at each charge that the defect held. A relaxation stops, often at its first step in the second functional, once it is predicted to gain under 4 meV more in the first or 8 meV in the second, and that gain is counted. One that runs out of steps may have up to 50 meV left. The size correction (after Kumagai and Oba) uses a static permittivity of 30.", "VASP then ran HSE06 on nine of the defect's structures and on the perfect cell, with the atoms held. Those are the states that were stable in r²SCAN or might become so, and the hybrid hasn't tested any other charge. The valence-band top is the perfect cell's highest level, moved by r²SCAN's step from its k-point to the true top, and the gap of 1.3 eV is HSE06's by our DFT code. These values leave out spin–orbit coupling, which narrows the ground state's gap by 0.03 eV.", "At a charge of 0 it was run only without spin, between two states that have spin. So a lower state there may have been missed, and the level that skips it isn't settled.", "As the Fermi level rises through the gap, the defect's charge seems to go from +4 to +1, then −1, then −2, then −3, then −4. (+4/+1) lies 0.15 eV above the valence-band top and 1.14 eV below the conduction-band bottom. It takes more than one electron at once (negative U), and there the charge +3 lies 0.18 eV higher and +2 lies 0.09 eV higher. (+1/−1) isn't settled, and came out 0.18 eV above the valence-band top and 1.11 eV below the conduction-band bottom. It takes more than one electron at once (negative U), and there the charge 0 lies 0.10 eV higher. (−1/−2) lies 0.83 eV above the valence-band top and 0.46 eV below the conduction-band bottom. (−2/−3) lies 1.00 eV above the valence-band top and 0.29 eV below the conduction-band bottom. (−3/−4) lies 1.14 eV above the valence-band top and 0.16 eV below the conduction-band bottom.", "Counting from the valence-band top, the study from r²SCAN's energies, in the same gap, has (+4/+1) at 0.21 eV; (+1/0) at 0.29 eV; (0/−1) at 0.32 eV; (−1/−2) at 0.85 eV; (−2/−3) at 1.03 eV; (−3/−4) at 1.16 eV.", "At a charge of −1, with one unpaired electron and 55% of the atoms' spin on three Ta and one N, it has 2 Ta at 2.03 Å and 1 Ru at 2.06 Å, where Sb had 4 Ru at 2.66 Å and 6 Ta at 3.08 Å (of which 4 Ta are now 3.30 to 4.41 Å away and 3 Ru are now 2.99 to 4.19 Å away), and lies 1.7 Å off the site. At a charge of +1, with one unpaired electron and 43% of the atoms' spin on one N, it has 3 Ru at 2.28 to 2.41 Å and 3 Ta at 2.60 to 2.73 Å, where Sb had 4 Ru at 2.66 Å and 6 Ta at 3.08 Å (of which 3 Ta are now 3.50 to 3.61 Å away and 1 Ru is now 3.39 Å away), and lies 0.7 Å off the site. At a charge of −2, it has 2 Ta at 2.02 Å and 1 Ru at 2.07 Å, where Sb had 4 Ru at 2.66 Å and 6 Ta at 3.08 Å (of which 4 Ta are now 3.28 to 4.41 Å away and 3 Ru are now 2.98 to 4.24 Å away), and lies 1.7 Å off the site. At a charge of −3, with one unpaired electron and 63% of the atoms' spin on five Ta, it has 3 Ta at 1.99 to 3.22 Å and 1 Ru at 2.07 Å, where Sb had 4 Ru at 2.66 Å and 6 Ta at 3.08 Å (of which 3 Ta are now 3.82 to 4.42 Å away and 3 Ru are now 3.08 to 4.26 Å away), and lies 1.7 Å off the site. At a charge of −4, it has 3 Ta at 1.99 to 3.14 Å and 1 Ru at 2.07 Å, where Sb had 4 Ru at 2.66 Å and 6 Ta at 3.08 Å (of which 3 Ta are now 3.82 to 4.40 Å away and 3 Ru are now 3.11 to 4.24 Å away), and lies 1.7 Å off the site.", "This method has missed carriers that trap themselves on low-spin Co in its oxides, so it may miss one on Ru here, and a level near a band edge may in truth be deeper. That near the valence-band top, and at so high a charge, (+4/+1) may not lie in the gap at all, given the error of the correction for the cell's size. That near the conduction-band bottom, and at so high a charge, (−2/−3) and (−3/−4) may not lie in the gap at all, given the error of the correction for the cell's size.", "The charges −2 and −3 are stable by 0.09 eV at most, which is within this method's error, so they may not all be stable.", "The remaining notes are on the crystal's structure and ground state.", "Without spin–orbit coupling, a narrow gap in r²SCAN of a compound of Sb, Te, Hg or Tl can be too wide as well as too narrow."]}, "run_times": {"this_property": ["Our DFT code, r²SCAN single point (3 atoms, 6×6×6 k-mesh): 5 s on 4 vCPUs (AMD EPYC).", "Our DFT code, HSE06 single point with band energies (3 atoms, 6×6×6 k-mesh, bands at 3 k-points): 19 s on 16 vCPUs (AMD EPYC).", "Our DFT code, r²SCAN single point with band energies (3 atoms, 7×7×7 k-mesh, bands at 4 k-points): 5 s on 4 vCPUs (AMD EPYC).", "Our DFT code, r²SCAN DFPT Γ-point phonons, permittivity and Born charges with their ground state (3 atoms, 6×6×6 k-mesh, further k-points of its own for the field's response): 13 s on 4 vCPUs (AMD EPYC).", "pydefect, finite-size charge corrections, 48 runs: 2 to 3 s each on 4 vCPUs, summing to 1.7 min.", "Its runs, timed or not, include those on the perfect crystal, and the semilocal search for the defect's structures."]}}